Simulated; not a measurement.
{"formula": "Rb3Ce3PuSe8", "space_group": "R-3m", "property": "a calculation that gave no result", "of": {"calculation": "relaxation and ground state"}, "method": {"name": "r²SCAN+rVV10", "program": "dft"}, "structure": {"left_out_as_possibly_compressed": true, "relaxed_in": null, "starting_structure": "a calculated one from the Alexandria database"}, "notes_on_the_results": {"notes": ["The electrons settled in another state when the bands were calculated."]}, "run_times": {"relaxation_and_ground_state": ["The learned potential PET-OMat, first guess at the structure, which DFT may not use (15 atoms): 5 s on 4 vCPUs (AMD EPYC).", "r²SCAN+rVV10 single point, 2 runs (15 atoms, spin-polarised): 2.0 min (3×3×3 k-mesh, light settings) and 3.6 min (25 k-points) on 4 vCPUs (Intel Xeon).", "r²SCAN+rVV10 single point, 17 runs (spin-polarised): from 47 s (15 atoms, 4×4×4 k-mesh, light settings) to 42 min (15 atoms, 180 k-points) on 16 vCPUs, summing to 1.9 h.", "r²SCAN+rVV10 relaxation, 3 runs (15 atoms, spin-polarised): from 8.3 min (108 k-points, 6 steps) to 13 min (84 k-points, 6 steps) on 16 vCPUs (Intel Xeon), summing to 31 min.", "r²SCAN+rVV10 relaxation, 4 runs (spin-polarised): from 24 min (15 atoms, 72 k-points, 7 steps) to 4.1 h (30 atoms, 108 k-points, 4 steps) on 32 vCPUs (Intel Xeon), summing to 8.4 h.", "r²SCAN+rVV10 relaxation, with its SCF unconverged, 4 runs (spin-polarised): from 3.9 min (15 atoms, 72 k-points) to 29 min (30 atoms, 108 k-points) on 16 vCPUs (Intel Xeon), summing to 57 min.", "r²SCAN+rVV10 single point, with its SCF unconverged (15 atoms, 180 k-points, spin-polarised): 6.4 min on 16 vCPUs (Intel Xeon).", "r²SCAN+rVV10 single point with band energies, with its SCF unconverged, 6 runs (30 atoms, 108 k-points, bands at 84 k-points, spin-polarised): 9.9 to 67 min each on 16 vCPUs, summing to 4.1 h.", "r²SCAN+rVV10 single point with band energies, 3 runs (30 atoms, 108 k-points, bands at 84 k-points, spin-polarised): 2.5 to 3.4 h each on 32 vCPUs (Intel Xeon), summing to 8.6 h.", "Together these used 663 vCPU-hours."]}}